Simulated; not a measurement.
{"formula": "BaGaH5", "space_group": "P2_1", "property": "Bader charges", "method": {"name": "r²SCAN, with Bader's analysis of the density", "program": "our DFT code", "known_error": "In our tests on over 100 crystals, our DFT code's and VASP's mean charges of an element differed by 0.01 e in the median, and by about 0.3 e at most, in perchlorates, where our DFT code's match a calculation with all the electrons."}, "notes": ["Sites are numbered by element in the order of the structure's list, and are given only where an element's atoms differ by 0.05 e or more.", "A Bader charge is not an oxidation state: in a salt it's usually smaller, and in an alloy it also counts how the atoms share the space.", "Our own script averages the atoms' charges, and gives any maximum of the density on a bond between two like atoms of a non-metal or metalloid to those atoms.", "The remaining notes are on the crystal's structure and ground state.", "The gap in r²SCAN is typically 20 to 30% too narrow, by our tests."], "values": {"mean_charges_e": {"Ba": 1.5, "Ga": 1.11, "H": -0.52}, "charges_of_unlike_sites_e": {"H1": -0.5, "H2": -0.45, "H3": -0.72, "H4": -0.46, "H5": -0.5}, "mean_basin_volumes_Å3": {"Ba": 27.1, "Ga": 15.4, "H": 11.2}}, "structure": {"cell": {"a": 4.991, "b": 4.564, "c": 8.623, "beta": 90.03}, "sites": [["Ba", "2a", 0.2491, 0, 0.3375], ["Ga", "2a", 0.2514, 0.0892, 0.8586], ["H", "2a", -0.0037, 0.9839, 0.7627], ["H", "2a", 0.2477, 0.9724, 0.0283], ["H", "2a", 0.2507, 0.4965, 0.5162], ["H", "2a", 0.2513, 0.4359, 0.8415], ["H", "2a", 0.4894, 0.4842, 0.2333]], "relaxed_in": "r²SCAN", "starting_structure": "a calculated one from the Materials Project"}, "ground_state": {"method": "r²SCAN", "program": "our DFT code", "energy_above_hull_meV_per_atom": 0, "magnetic_order": "none"}, "notes_on_the_results": {"notes": ["The remaining notes are on the crystal's structure and ground state.", "The crystal's structure is within 0.1 Å of space group Pmn2_1."]}, "run_times": {"this_property": ["Our DFT code, r²SCAN single point with Bader charges (14 atoms, 192 k-points): 19 s on 4 vCPUs (AMD EPYC)."]}}